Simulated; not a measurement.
{"formula": "SmPO4", "space_group": "P6_422", "property": "refractive index and optical absorption", "method": {"name": "r²SCAN by independent particles, moved to HSE06's gap, without excitons, local fields, phonons or spin–orbit coupling", "program": "our DFT code"}, "notes": ["The 4f electrons of Sm are held in the core, so every transition from or to them is missing, and the real crystal can absorb light below these onsets.", "The onsets share the error of HSE06's gap. In our tests on 19 crystals other than halides to which it gave over 6 eV, HSE06 missed the measured gap, mostly an edge of absorption, by 0.65 eV on average, and was usually too narrow.", "The remaining notes are on the crystal's structure and ground state.", "A real form can lie above another if it is made at high pressure or temperature. DFT can also misrank two forms, as r²SCAN puts rutile above anatase, and hcp Co above bcc.", "Sm is calculated as trivalent, with its 4f electrons held in the core, so their moment and levels are left out. Its PAW file is pslibrary's, regenerated with an added f projector that was set by agreement with VASP.", "Sm's empty 4f level may really lie below the conduction band, and narrow the gap.", "The gap in r²SCAN is usually too narrow, unless a real 4f level lies inside it."], "values": {"refractive_index_at_long_wavelengths": 1.65, "electronic_permittivity": 2.72, "refractive_index_at_589_nm": 1.67, "refractive_index_at_589_nm_by_polarisation": {"across c": 1.65, "along c": 1.7}, "birefringence_at_long_wavelengths": 0.057, "birefringence_at_589_nm": 0.06, "abbe_number": 64, "onset_of_direct_absorption_at_1_per_μm_eV": 7.56, "onset_above_band_gap_eV": 0.45, "onset_of_direct_absorption_at_10_per_μm_eV": 7.81, "direct_absorption_at_589_nm_per_μm": 0, "efficiency_of_an_ideal_solar_cell_0.5_μm_thick_by_direct_absorption_percent": 0.0}, "structure": {"cell": {"a": 7.033, "c": 6.299}, "sites": [["Sm", "3c", 0.5, 0, 0], ["P", "3d", 0.5, 0, 0.5], ["O", "12k", 0.1382, 0.4454, 0.6832]], "relaxed_in": "r²SCAN", "starting_structure": "a measured one from the Crystallography Open Database"}, "ground_state": {"method": "r²SCAN", "program": "our DFT code", "energy_above_hull_meV_per_atom": 28, "magnetic_order_without_4f_moments": "none"}, "notes_on_the_results": {"notes": ["Every transition is moved up by 1.06 eV, which makes the least direct gap 7.12 eV, as in HSE06. That is also its band gap.", "The transition across r²SCAN's least direct gap, at Γ, is weak: its Kane energy 2|p|²/m is 0.03 eV, as a mean over polarisations (0.00 across c and 0.09 along c). The first transition at that point whose mean Kane energy is 1 eV or more lies 1.16 eV higher.", "Direct absorption that is under 1 per μm, but can still matter in a thick piece, begins at the least direct gap of 7.12 eV.", "Some polarisation reaches 1 per μm at 7.45 eV, and at 7.66 eV all of them do, a spread of 0.21 eV. By axis, it is first reached at 7.66 eV across c and 7.45 eV along c.", "Up to 14 eV, the mean ε₂, smoothed, has a peak of 3.4 at 11.1 eV.", "The remaining notes are on the crystal's structure and ground state.", "The crystal's relaxation began in space group P3_121 with 18 atoms in the primitive cell, and ended within 0.03 Å of the higher symmetry of space group P6_422.", "The crystal lies 28 meV per atom above another structure of this formula, a measured one (COD 9001651) in space group P2_1/c."], "on_the_method": {"known_error": "We have no test with 4f electrons held in the core, and in our tests on 54 other crystals with direct gaps over 1.2 eV, it missed the refractive index measured below the gap by 3% on average."}}, "run_times": {"this_property": ["Our DFT code, HSE06 single point with band energies (18 atoms, 3×3×3 k-mesh, bands at 5 k-points): 87 s on 16 vCPUs (AMD EPYC).", "Our DFT code, r²SCAN single point with independent-particle optics, 2 runs (18 atoms, 80 k-points): 23 s (1 k-point for the optics, 54 empty bands) and 8.0 min (76 empty bands) on 4 vCPUs (AMD EPYC).", "Together these used 57 vCPU-minutes."]}}